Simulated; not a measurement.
{"formula": "Si3N4", "space_group": "P31c", "property": "point defect", "of": {"defect": "Ca on Si's site", "site": ["Si", "6c", 0.082, 0.5125, 0]}, "method": {"name": "r²SCAN supercell at one k-point, searched from several starting structures in PBEsol, corrected for its size, and set against HSE06's band edges, with the energies of the states that are stable or nearly so from a larger supercell of 168 atoms", "program": "VASP 6.6.1, with our DFT code for the band edges and the permittivity, and pydefect 0.10.1 for the correction", "known_error": "This sort of defect wasn't checked systematically, but donors' levels deeper than 0.1 eV were 0.4 eV from measured ones on average, and anion vacancies' 0.6 eV, and localised holes were up to 0.8 eV too deep; formation energies were 0.5 eV off for Schottky and Frenkel pairs, nearly all in halides, and a like calculation of neutral oxygen vacancies was 0.8 eV off; those tests had no larger supercell."}, "notes": ["The remaining notes are on the crystal's structure and ground state.", "The gap in r²SCAN is typically 20 to 30% too narrow, by our tests."], "caution": "Some of these results are doubtful; see the notes after them.", "structure": {"cell": {"a": 7.752, "c": 5.62}, "sites": [["Si", "6c", 0.082, 0.5125, 0], ["Si", "6c", 0.0863, 0.8329, 0.2921], ["N", "2a", 0, 0, 0.2927], ["N", "2b", "1/3", "2/3", 0.9444], ["N", "6c", 0.0034, 0.6852, 0.0386], ["N", "6c", 0.0455, 0.3902, 0.2727]], "relaxed_in": "r²SCAN", "starting_structure": "a calculated one from the Materials Project"}, "values": {"host_band_gap_eV": 6.13, "stable_charges": null, "transition_levels": [{"charges": "0/-1", "above_valence_band_eV": null, "below_conduction_band_eV": null}, {"charges": "-1/-2", "above_valence_band_eV": 3.13, "below_conduction_band_eV": 3.0, "kind": "hole localised at the defect"}], "formation_energy_with_fermi_level_at_valence_band_top_eV": {"0": null, "-1": 7.21, "-2": 10.34}, "formation_energy_with_fermi_level_in_mid_gap_eV": 4.14, "growth_for_these_energies": {"favours_the_defect": "most", "chemical_potentials_from_elements_at_0_K_eV": {"Ca": -2.42, "Si": -1.61}, "in_equilibrium_with": ["N₂ gas at 1000 K and 1 bar", "solid Ca₂Si₅N₈ from the Materials Project"]}, "unpaired_electrons": {"-1": 1, "-2": 0}, "capture_of_a_carrier": {"charge_before": -1, "captures": "electron", "zero_phonon_line_eV": 3.0, "relaxation_energy_eV": 0.87, "mean_phonon_energy_meV": 91, "huang_rhys_factor": 9.5, "classical_barrier_to_nonradiative_capture_eV": 1.32, "emission_peak_if_radiative_eV": 2.14, "emission_width_at_300_K_eV": 0.68}}, "ground_state": {"method": "r²SCAN", "program": "our DFT code", "energy_above_hull_meV_per_atom": 0, "magnetic_order": "none"}, "notes_on_the_results": {"notes": ["Charges from +4 to −2 were calculated, in a supercell of 84 atoms whose images lie 9.6 Å apart. There, at one mean-value k-point, away from Γ, VASP relaxed 114 defect structures with PBEsol, and then, with r²SCAN, the best at each charge that the defect held. A relaxation stops, often at its first step in the second functional, once it is predicted to gain under 4 meV more in the first or 8 meV in the second, and that gain is counted. One that runs out of steps may have up to 50 meV left. The size correction (after Kumagai and Oba) uses a static permittivity of 7.6 to 7.8 by axis. Each of two sites of Si had its own search through the charges. The numbers here are for the site Si1, on which the defect costs least in PBEsol at a charge of −2.", "Aligned by the mean electrostatic potential, HSE06's valence-band top lies 0.70 eV below r²SCAN's, and its conduction-band bottom 0.10 eV above r²SCAN's, whose gap is 5.33 eV with the supercell's settings. Unless it is said below, a deep level stays put while those edges move, so its depth changes by that edge's shift.", "With r²SCAN, VASP also relaxed the states that are stable or nearly so in a larger supercell, of 168 atoms whose images lie 13.4 Å apart, and corrected them likewise. That changed their energies by −0.62 eV at +4, +0.10 eV at +2, +0.07 eV at +1, −0.03 eV at −1, −0.02 eV at −1 with the hole trapped and −0.10 eV at −2. The results include those changes, while the structures, the relaxation that follows a capture and any other state's energy are the first cell's. Counting from the valence-band top, the first cell alone gave (+2/+1) at 0.70 eV; (+1/−1) unsettled at 0.80 eV; (−1/−2) at 3.21 eV. Not all of that is settled.", "The level (0/−1) isn't given: a further hole may well be held like the one before it, but this method can't show how deeply. At the level (−1/−2) the hole is localised on a single N (one with 2 Si neighbours). Its energy is taken from the orbital that it empties, in the distorted cell with that orbital filled, since r²SCAN would spread it out, and moves with the valence-band top from r²SCAN to HSE06.", "At a charge of −2, it has 5 N at 2.26 to 2.57 Å, where Si had 4 N at 1.74 Å (of which 1 N is now 3.93 Å away), and lies 2.1 Å off the site. At a charge of +1, with one unpaired electron and 76% of the atoms' spin on one N, it has 6 N at 2.27 to 2.76 Å, where Si had 4 N at 1.74 Å (of which 1 N is now 3.20 Å away), and lies 2.1 Å off the site, and one N atom has moved 1.0 Å off its site, and two N have formed a bond of 1.43 Å. At a charge of +2, it has 6 N at 2.27 to 2.75 Å, where Si had 4 N at 1.74 Å (of which 1 N is now 3.32 Å away), and lies 2.2 Å off the site, and one N atom has moved 1.3 Å off its site, and two N have formed a bond of 1.32 Å. At a charge of +4, it has 6 N at 2.37 to 2.78 Å, where Si had 4 N at 1.74 Å (of which 1 N is now 3.40 Å away), and lies 2.1 Å off the site, and one N atom has moved 1.4 Å off its site, and two N have formed a bond of 1.11 Å. At a charge of −1 the defect has the localised hole. 74% of its orbital is on one N, with 10% on another N nearby. The first N's 2 bonds to Si, of 1.63 Å, lengthen by 0.06 Å.", "At a charge of −1 the defect can capture an electron from the conduction-band bottom, which frees 3.00 eV. The atoms then move, by 1.2 amu^½ Å in mass-weighted distance, and give 0.87 eV to phonons, so the emission peaks at 2.14 eV. Of that relaxation, 0.22 eV is the correction for the cell's size, mostly for the ions' polarisation beyond it. The motion and its forces are only those within the cell. By the forces that set off that motion, the phonons' mean energy is 91 meV, and so the Huang–Rhys factor is 9.5. That makes the band 0.66 eV wide at half its height in the cold, and 0.68 eV at 300 K. The two states' parabolas cross 1.3 eV up, which is the classical barrier to capture without light. Any error in HSE06's gap passes into these energies. Stiff modes rule the phonons' mean energy, so the Huang–Rhys factor is a lower bound. The electron is taken from its band's edge, though by this method it first traps itself in this crystal, by 0.36 eV, which would lower the zero-phonon line by as much. In our tests in GaN, this method's emission peaks were 0.15 to 0.9 eV too low.", "The levels on the other site are only for information, and are from r²SCAN's energies in the first supercell, counted from HSE06's valence-band top. On Si2 it costs 0.50 eV more in mid-gap, and has (+4/+1) at 0.44 eV; (+1/0) at 1.01 eV; (0/−1) at 1.85 eV; (−1/−2) at 2.07 eV.", "These further numbers aren't settled. States at a charge of +3 and 0 aren't counted, since this method can't put a further, loosely held hole on the same footing as the trapped first one. If they are counted, then by r²SCAN's own states, at +4, +3, +2, +1, 0, −1 and −2, without the trapped one, (+2/0) lies 0.59 eV above the valence-band top, the metastable (+4/+3) lies 0.61 eV above the valence-band top and (0/−1) lies 1.24 eV above the valence-band top.", "By this method a hole also traps itself in the perfect crystal, by perhaps 0.29 eV, so no more than the rest of its depth binds it to the defect. Whether a charge more positive than 0 is stable isn't known, since that turns on an energy that this method can't give.", "These numbers aren't settled, and are only for information. The charges that came out stable are +4, +2, +1, −1 and −2. With the Fermi level at the valence-band top, the formation energy came out at 4.37 eV at a charge of +4, 5.04 eV at +2, 5.71 eV at +1 and 6.96 eV or less at 0. A bound isn't a run's energy, but that of the next charge with a weakly bound carrier added. Counted from the valence-band top, the runs put the level (+4/+2) at 0.34 eV, the level (+2/+1) at 0.67 eV and the level (+1/−1) at 0.75 eV.", "N₂ is taken as no richer than at 1000 K and 1 bar, and all else is at 0 K. With the Fermi level less than 0.97 eV below the conduction-band bottom its energy is below zero, so it would form until it had pushed the Fermi level back. The supercell's shape and volume were held, and the strain around this Ca reaches its images, so the formation energies may be too high or too low.", "At a charge of −2, +1, +2 and +4 it has moved so far that it is really an interstitial beside a vacancy. This Ca has no valence electron left to give once the defect's charge is −2, so at +2 and +4 the further holes are on the host's atoms. Only the nearest neighbours are listed, so longer bonds may be left out. An element's sites are numbered in the order in which the structure lists them. HSE06 often makes so wide a gap too narrow, by a few tenths of an eV or, in the widest, by over 2 eV, so levels may lie further from one edge or both than is given, and one just inside the true gap may be missed. The edges' error also passes into the formation energies of charged states, and of those with a shallow or localised carrier.", "Another form of this crystal is 3 meV per atom lower, so this one may be unstable to a distortion that this supercell can't hold.", "This defect has no settled list of stable charges in r²SCAN or HSE06, so the functionals aren't compared on those, or on whether it has donor or acceptor levels. The one level that can be compared is (−1/−2): r²SCAN, HSE06 and DD-RSH-CAM put it 51%, 45% and 50% of the way up their gaps, and differ by 6% of the gap. Levels that aren't settled in r²SCAN or HSE06 are left out of this comparison, and the functionals may differ more on those. These results aren't independent: each hybrid starts from r²SCAN's structures and spins and tries no other charge, and r²SCAN takes HSE06's band edges.", "Across a series of dopants on Si's site in this crystal, r²SCAN, HSE06 and DD-RSH-CAM mostly agree on the trend of the levels that all three give as values. Among 11 dopants, 38 pairs of those levels have the same charges and lie at least 5% of the gap apart in some functional, and all three put 37 of these pairs in the same order. That leaves out any level that one of them doesn't settle, on which they may agree less. On whether a dopant can turn positive, negative, both or neither anywhere in the gap, they agree for 6 of the 7 whose stable charges all three give."]}, "run_times": {"this_property": ["Our DFT code, r²SCAN single point (28 atoms, 36 k-points): 8 s on 4 vCPUs (AMD EPYC).", "Our DFT code, HSE06 single point with band energies (28 atoms, 24 k-points, bands at 1 k-point): 51 s on 16 vCPUs (AMD EPYC).", "Our DFT code, r²SCAN single point with band energies (28 atoms, 80 k-points, bands at 4 k-points): 10 s on 4 vCPUs (AMD EPYC).", "Our DFT code, r²SCAN DFPT Γ-point phonons, permittivity and Born charges with their ground state (28 atoms, 36 k-points, further k-points of its own for the field's response): 52 s on 16 vCPUs (AMD EPYC).", "pydefect, finite-size charge corrections, 113 runs: 2 to 4 s each on 4 vCPUs (AMD EPYC), summing to 4.4 min.", "Its runs, timed or not, include those on the perfect crystal, and any on an element, but not those behind its hull of competing phases."]}}